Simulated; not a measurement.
{"formula": "MnWF6", "space_group": "R-3", "property": "phonon spectrum", "method": {"name": "harmonic phonons by finite displacements in r²SCAN+U", "program": "Our DFT code for the forces and phonopy 4.13 for the interpolation, with our own scripts for the force constants and sums", "known_error": "In our tests of r²SCAN, 11 of 136 crystals with a measured structure had an imaginary mode, and in 7 crystals whose lowest mode was at 20i to 73i cm⁻¹, VASP's lay within 9 cm⁻¹ of it."}, "notes": ["The force constants are from frozen waves at 4 distinct wavevectors, on a superlattice that is at least 10 Å across.", "The LO–TO splitting is from Born charges and ε∞ found by perturbation theory in our DFT code with PBEsol+U, on the crystal as relaxed in PBEsol+U, with a U of 3.9 eV on Mn and 6.2 eV on W, so the longitudinal modes and the highest frequency are less sure than the rest.", "The zone's boundary is listed only where a wave doubles the cell.", "The forces are those of its calculated ferrimagnetic order at 0 K.", "The dispersion's lines are in the reciprocal axes of the conventional cell, and run from Γ up to the wave that doubles the primitive cell. A point with * is interpolated, which is least sure for the lowest branches, and can make a real mode imaginary. At ζ = 0 the longitudinal modes have their shift for that direction.", "A negative frequency is an imaginary one.", "Wavevectors q are in the reciprocal axes of the conventional cell.", "The values leave out spin–orbit coupling.", "The remaining notes are on the crystal's structure and ground state.", "The gap in r²SCAN+U may be too narrow, but a U on Mo or W can also open a gap in a crystal that is really a metal.", "The magnetic orders were compared without spin–orbit coupling, which is strong on W, and can change which is lowest.", "r²SCAN+U can choose the wrong magnetic order, or give one to a crystal that really has none."], "caution": "Some of these results are doubtful; see the notes after them.", "structure": {"cell": {"a": 5.205, "c": 14.66}, "sites": [["Mn", "3a", 0, 0, 0], ["W", "3b", 0, 0, 0.5], ["F", "18f", 0.0149, 0.38, 0.248]], "relaxed_in": "r²SCAN+U (U = 1.7 eV on Mn and 3 eV on W)", "starting_structure": "a calculated one from the Alexandria database"}, "values": {"has_imaginary_modes": true, "most_imaginary_frequency_cm-1": -27, "most_imaginary_at": "q = (0, 0, 3/2)", "highest_frequency_cm-1": 636, "optical_frequencies_at_gamma_cm-1": [98, 98, 125, 125, 154, 154, 176, 182, 182, 196, 200, 235, 290, 290, 298, 359, 359, 494, 494, 508, 636], "frequencies_at_zone_boundary_cm-1": {"q = (0, 0, 3/2)": [-27, -27, 75, 75, 104, 115, 115, 119, 148, 148, 207, 220, 225, 225, 262, 262, 275, 300, 382, 382, 478, 478, 628, 634], "q = (1/2, 0, 1/2)": [38, 76, 77, 83, 92, 101, 110, 140, 141, 177, 206, 216, 240, 245, 256, 266, 275, 281, 358, 399, 481, 489, 601, 631], "q = (0, 1/2, 1)": [40, 47, 60, 66, 110, 139, 142, 144, 152, 157, 173, 196, 204, 222, 228, 293, 304, 321, 349, 500, 502, 504, 520, 621]}, "dispersion_cm-1": {"(ζ, 0, 0)": {"ζ = 0": [0, 0, 0, 98, 98, 125, 145, 154, 154, 176, 182, 192, 196, 200, 235, 290, 298, 313, 359, 359, 494, 508, 606, 636], "ζ = 1/8*": [-12, 15, 23, 95, 98, 128, 144, 150, 155, 171, 184, 186, 204, 217, 233, 288, 294, 311, 357, 364, 494, 506, 604, 635], "ζ = 3/8*": [33, 48, 70, 87, 96, 113, 127, 139, 150, 170, 203, 210, 220, 231, 253, 262, 289, 300, 358, 392, 492, 497, 594, 630], "ζ = 3/4*": [24, 61, 74, 77, 96, 98, 128, 142, 150, 175, 183, 207, 215, 242, 261, 265, 280, 305, 376, 391, 479, 502, 600, 630], "ζ = 9/8*": [11, 41, 65, 78, 87, 116, 125, 132, 143, 162, 201, 208, 215, 227, 259, 268, 284, 304, 369, 391, 483, 488, 616, 633], "ζ = 3/2": [40, 47, 60, 66, 110, 139, 142, 144, 152, 157, 173, 196, 204, 222, 228, 293, 304, 321, 349, 500, 502, 504, 520, 621]}, "(ζ, ζ, 0)": {"ζ = 0": [0, 0, 0, 98, 98, 125, 145, 154, 154, 176, 182, 192, 196, 200, 235, 290, 298, 313, 359, 359, 494, 508, 606, 636], "ζ = 1/6*": [-18, 46, 54, 84, 98, 126, 135, 138, 160, 174, 177, 209, 218, 227, 246, 279, 280, 306, 362, 376, 490, 506, 597, 632], "ζ = 1/4*": [11, 69, 79, 83, 96, 108, 117, 144, 168, 175, 182, 214, 216, 246, 248, 260, 280, 305, 370, 389, 486, 509, 587, 629], "ζ = 1/3*": [31, 64, 75, 88, 98, 111, 124, 146, 169, 173, 185, 204, 215, 228, 242, 273, 291, 307, 368, 415, 491, 513, 570, 625], "ζ = 1/2": [40, 47, 60, 66, 110, 139, 142, 144, 152, 157, 173, 196, 204, 222, 228, 293, 304, 321, 349, 500, 502, 504, 520, 621]}, "(0, 0, ζ)": {"ζ = 0": [0, 0, 0, 98, 98, 125, 125, 154, 154, 182, 182, 187, 196, 229, 235, 290, 290, 310, 359, 359, 494, 494, 629, 636], "ζ = 3/8*": [17, 17, 31, 94, 94, 125, 125, 146, 146, 173, 192, 192, 203, 230, 238, 287, 287, 309, 362, 362, 492, 492, 629, 635], "ζ = 3/4*": [28, 28, 60, 81, 81, 121, 121, 143, 143, 154, 205, 207, 207, 227, 253, 279, 279, 307, 370, 370, 486, 486, 629, 635], "ζ = 9/8*": [8, 8, 74, 74, 86, 117, 117, 135, 146, 146, 207, 219, 219, 222, 268, 268, 268, 303, 379, 379, 481, 481, 628, 635], "ζ = 3/2": [-27, -27, 75, 75, 104, 115, 115, 119, 148, 148, 207, 220, 225, 225, 262, 262, 275, 300, 382, 382, 478, 478, 628, 634]}}, "density_of_states": {"bin_width_cm-1": 40, "percent_of_modes": [3, 10, 11, 12, 10, 12, 7, 9, 2, 4, 2, 1, 8, 1, 3, 5], "percent_imaginary": 0.6}, "mean_frequency_cm-1": null, "zero_point_energy_meV_per_atom": null, "vibrational_entropy_J_per_K_mol_atoms": null, "isochoric_heat_capacity_J_per_K_mol_atoms": null}, "ground_state": {"method": "r²SCAN+U", "program": "our DFT code", "energy_above_hull_meV_per_atom": 0, "magnetic_order": "ferrimagnetic"}, "notes_on_the_results": {"notes": ["There are imaginary modes at 1 of the 4 wavevectors that were calculated. The lowest calculated mode is 27i cm⁻¹ at q = (0, 0, 3/2). It has 81% of its kinetic energy on F and 19% on Mn, and moves the atoms mostly perpendicular to c. F moves furthest. So the crystal would distort at 0 K, unless zero-point motion prevents it. Heat can make such a structure stable, which harmonic phonons can't show.", "The optical frequencies at Γ are without the shift of the longitudinal modes, which takes none above the highest.", "The sums over the modes don't count as values, since they need every mode to be real. With every imaginary mode, which is 0.6% of all, taken as a real one of the same size, the sums over the zone give a mean frequency of 249 cm⁻¹, a zero-point energy of 46.2 meV per atom, and at 298 K an entropy of 28.9 and a heat capacity of 21.5 J/(K·mol of atoms). The lowest gap in the spectrum runs from 321 to 349 cm⁻¹."]}, "run_times": {"this_property": ["Our DFT code, r²SCAN+U single point (8 atoms, 6×6×6 k-mesh, spin-polarised): 21 s on 4 vCPUs (AMD EPYC).", "Our DFT code, r²SCAN+U single point, 42 runs (spin-polarised): from 13 s (8 atoms, 6×6×6 k-mesh) to 48 s (16 atoms, 108 k-points) on 16 vCPUs (AMD EPYC), summing to 22 min.", "Our DFT code, PBEsol+U single point, 5 runs (8 atoms, spin-polarised): from 5 s (50 k-points, light settings) to 13 s (7×7×7 k-mesh) on 4 vCPUs (AMD EPYC), summing to 41 s.", "Our DFT code, PBEsol+U search for the lowest filling of the orbitals, 2 runs (8 atoms, 25 k-points, spin-polarised, light settings): 4 to 10 s each on 4 vCPUs (AMD EPYC).", "Our DFT code, PBEsol+U relaxation (8 atoms, 98 k-points, spin-polarised, 7 steps): 14 s on 4 vCPUs (AMD EPYC).", "Our DFT code, PBEsol+U single point with band energies, 2 runs (8 atoms, 7×7×7 k-mesh, spin-polarised): 16 s (bands at 92 k-points) and 16 s (bands at 35 k-points) on 4 vCPUs.", "Our DFT code, PBEsol+U DFPT permittivity and Born charges with their ground state (8 atoms, 98 k-points, spin-polarised): 38 s on 16 vCPUs (AMD EPYC).", "phonopy, phonon spectrum and thermal properties from given force constants (8 atoms): 5 s on 4 vCPUs (AMD EPYC).", "phonopy, phonon density of states from given force constants (8 atoms): 4 s on 4 vCPUs (AMD EPYC).", "phonopy, phonon dispersion from given force constants (8 atoms): 2 s on 4 vCPUs (AMD EPYC).", "Together these used 6.1 vCPU-hours."]}}